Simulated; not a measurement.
{"formula": "Ba3Cu2Al2F16", "space_group": "P2_1", "property": "magnetic ordering temperature, exchange couplings and magnons", "method": {"name": "r²SCAN+U (U = 3 eV on Cu) fit to collinear orders' energies, with a classical Monte Carlo", "program": "The DFT code and UppASD 6.0.2", "known_error": "Our tests had too few crystals with such spins to give its error."}, "notes": ["These values belong to the calculated collinear order, which may well not be the real one, and another order would have others.", "The couplings are from the energies of collinear orders, with the relaxed crystal held. 14 runs were made, in cells of up to 92 atoms. The k-meshes have 12 to 18 points.", "The Curie–Weiss temperature is much rougher than an ordering temperature, and can have the wrong sign where couplings compete.", "With the same couplings, quantum spins S would have mean-field and Curie–Weiss temperatures (S + 1)/S times as large as these classical ones.", "With a U the couplings and magnons may still be too strong. Classical spins order too low, which can hide that in the temperature.", "An element's sites are numbered as they come in the structure.", "The remaining notes are on the crystal's structure and ground state.", "In our tests on five chlorides and bromides, the gap in r²SCAN with a U was up to 1.5 eV too narrow. We have tested no fluoride, whose gap may be several eV too narrow.", "r²SCAN+U can choose the wrong magnetic order, or give one to a crystal that really has none."], "caution": "Some of these results are doubtful; see the notes after them.", "values": {"curie_temperature_K": null}, "structure": {"cell": {"a": 7.326, "b": 5.303, "c": 16.005, "beta": 96.42}, "sites": [["Ba", "2a", 0.1661, 0, 0.1146], ["Ba", "2a", 0.2541, 0.0698, 0.5303], ["Ba", "2a", 0.311, 0.02, 0.8164], ["Cu", "2a", 0.2158, 0.5485, 0.304], ["Cu", "2a", 0.4382, 0.0743, 0.3294], ["Al", "2a", 0.0796, 0.5803, 0.6596], ["Al", "2a", 0.33, 0.5267, 0.9754], ["F", "2a", 0.0323, 0.3857, 0.366], ["F", "2a", 0.0516, 0.6317, 0.2093], ["F", "2a", 0.0572, 0.6322, 0.7677], ["F", "2a", 0.1007, 0.5567, 0.5469], ["F", "2a", 0.1405, 0.9279, 0.3611], ["F", "2a", 0.1426, 0.7358, 0.9472], ["F", "2a", 0.186, 0.2587, 0.9554], ["F", "2a", 0.2073, 0.2973, 0.678], ["F", "2a", 0.2939, 0.7608, 0.6709], ["F", "2a", 0.3012, 0.5348, 0.0838], ["F", "2a", 0.3633, 0.2572, 0.2316], ["F", "2a", 0.3885, 0.3974, 0.3898], ["F", "2a", 0.4014, 0.5184, 0.8727], ["F", "2a", 0.4077, 0.7639, 0.2622], ["F", "2a", 0.4687, 0.8228, 0.9931], ["F", "2a", 0.498, 0.4208, 0.5671]], "relaxed_in": "r²SCAN+U (U = 3 eV on Cu)", "starting_structure": "a measured one from the Crystallography Open Database"}, "ground_state": {"method": "r²SCAN+U", "program": "dft", "energy_above_hull_meV_per_atom": 0, "magnetic_order": "ferrimagnetic", "kind_of_order_is_decided_in_this_method": false}, "notes_on_the_results": {"notes": ["Without a U, this fit gave KCuF₃ five times its measured temperature, so with spins on Cu none of the figures below is given as a value.", "They are fitted to E = −Σ J e·e over pairs of unit vectors, so a positive J favours parallel spins. There are 8 couplings, out to 10.2 Å, which take in those of longer bonds. Of the couplings, 2 are too small to tell from none, and taken as none. The fit has no separate term for 3 bonds within that reach. The fit misses the energies by 0.00 meV per spin, where those energies span 0.87 meV per spin. The spins are Cu1 1.0 and Cu2 1.0 μB, by the orders' net moments.", "The chief couplings in meV, each with the first atom's number of such neighbours and how their spins lie: Cu1–Cu2 0.00 (1 at 3.00 Å, opposed), −0.74 (1 at 3.23 Å, opposed), −0.10 (1 at 6.13 Å, opposed), −0.02 (1 at 6.28 Å, opposed); Cu2–Cu2 −0.03 (2 at 5.30 Å, parallel), −0.01 (2 at 6.05 Å, parallel).", "All of one atom's couplings add up to: Cu1 +0.87, Cu2 +0.79 meV. In such a sum each counts as positive where it favours this order. In the model, parallel spins lie 0.87 meV per spin above this order, with the structure held.", "In the model this order is stable against every small turn, so no spiral, canting or other order lies lower.", "In a classical Monte Carlo (UppASD) it orders at 0.17 K, against 3.2 K in mean field. In one direction its order has next to no stiffness, since its layers or chains are hardly coupled or since couplings cancel, and a lone layer or chain of such spins never quite orders. So the Monte Carlo's figure is only an estimate: the temperature at which the order spreads across the finite sample that was simulated, or across one of its layers. Whether and where the real crystal orders would depend on its anisotropy and on quantum fluctuations, which are left out. The Curie–Weiss temperature is −3.5 K.", "Magnons, by UppASD's linear spin-wave theory without anisotropy: their band is 1.2 meV wide, and long waves travel at 0.29 km/s in the fastest direction. The long waves' speed in the slowest direction couldn't be settled.", "The remaining notes are on the crystal's structure and ground state.", "The magnetic order is undecided, since the lowest states are too close to rank with confidence. Its opposed Cu moments are equal, as in an antiferromagnet, and it counts as ferrimagnetic only because no symmetry relates their sites."]}, "run_times": {"this_property": ["r²SCAN+U single point, 14 runs (spin-polarised): from 31 s (46 atoms, 18 k-points) to 1.7 min (92 atoms, 15 k-points) on 16 vCPUs, summing to 16 min.", "UppASD, classical Heisenberg Monte Carlo temperature scan with the model's ground state and spin waves (4 spins and 12 couplings per cell, supercells of some thousands of spins): 21 s on 16 vCPUs (Intel Xeon).", "Together these used 4.3 vCPU-hours."]}}